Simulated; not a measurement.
{"material": "amorphous Hf₆₂Zr₃₈ oxide", "family": "optical oxide films and glasses", "design": {"base": "Hf", "second": "Zr", "second_percent": 38, "third": null, "third_percent": 0, "fourth": null, "fourth_percent": 0}, "nominal_atomic_percent": {"Hf": 20.67, "O": 66.67, "Zr": 12.67}, "method": "One cell of this glass, which learned potentials quenched from the melt and DFT then relaxed. One cell's values scatter about the glass's. Springs kept the hot anions from pairing. So fast a quench leaves more disorder than a real glass has, and the composition may really crystallise or unmix. VASP then calculated the cells in r²SCAN+rVV10 at one k-point, without spin. A cell counts as relaxed if no force is over 0.15 eV/Å. A learned potential proposes how the ions follow a strain or a field, and directions in which it slides are pinned. That can leave one cell's modulus a fifth too high. The moduli are Voigt's averages, an upper bound. Neighbours are counted within 1.32 times the cation's usual distance to its three nearest anions, and their means are over the cations. The mean bond length averages each kind of bond's median. The formation energy is from the elements' crystals and molecules, whose runs had their own cutoff and k-meshes, with no correction. The electrons' responses are plain r²SCAN's. The spectrum is of independent electrons on a finer mesh, with the empty bands raised by HSE06's shift. Tauc's line is fitted where α is 30,000 to 200,000 per cm, and no gap is given where it ends well below the cells' lowest transitions. The index is at 633 nm, from ε∞ in a finite field, with that spectrum's dispersion.", "check_against_measurements": {"summary": "Against measurements on dense films and bulk glasses of oxides and oxynitrides, this method's mean error, and its root-mean-square error in a change, were: density 1% low and 5% (45 cases); Young's modulus 18% low and 21% (29 cases); index 1% high and 3% (34 cases); dielectric constant κ 3% low and 37% (76 cases); Tauc gap 13% low and 23% (31 cases, and 1 with no value). Over amorphous materials of all sorts, they were 1% high and 2% for 50 bond lengths, and 1% high and 13% for 53 coordination numbers. No formation energy or thermal conductivity was compared.", "properties": {"density": {"bar": "met", "least_change_taken_as_resolved": "12%"}, "Young's modulus": {"bar": "missed, with an error in a change of 21% (23% among films), against a bar of 11% and 64% for predicting no change", "least_change_taken_as_resolved": "26%"}, "refractive index": {"bar": "missed, with an error in a change of 4.1% among films, against a bar of 3.5% and 19% for predicting no change", "least_change_taken_as_resolved": "7%"}, "dielectric constant κ": {"bar": "missed, with an error in a change of 37% (45% among films), against a bar of 15% and 90% for predicting no change", "least_change_taken_as_resolved": "57%"}, "Tauc gap": {"bar": "missed, with an error in a change of 23%, against a bar of 9% and 39% for predicting no change", "least_change_taken_as_resolved": "26%"}, "mean bond length": {"bar": "missed, with an error in a change of 2.7% among films, against a bar of 2% and 22% for predicting no change", "least_change_taken_as_resolved": "4%"}, "mean coordination number": {"bar": "missed, with an error in a change of 13% (15% among films), against a bar of 10% and 69% for predicting no change", "least_change_taken_as_resolved": "17%"}}}, "known_limit": "In the comparison with measurements, five of nine films with much La or Zr had a calculated κ of 1.6 to 1.8 times the measured one, though two of LaLuO₃ had a third too little. So a rise in κ that comes from adding either may not be real.", "atoms_in_the_cell": {"Hf": 21, "O": 68, "Zr": 13}, "density_g_per_cm3": 7.866, "youngs_modulus_gpa": 142.118, "mean_coordination": 6.471, "mean_bond_length_angstrom": 2.1, "formation_energy_ev_per_atom": -3.704, "bulk_modulus_gpa": 124.346, "shear_modulus_gpa": 54.264, "failures": [], "structure_from_the_learned_potential": {"cubic_cell_side_angstrom": 10.858, "positions_angstrom": {"Hf": [[3.965, 10.157, 4.371], [8.108, 6.032, 7.868], [3.71, 6.956, 6.244], [1.05, 4.594, 0.984], [0.668, 7.143, 8.926], [2.208, 1.634, 9.66], [2.877, 6.842, 3.158], [10.552, 10.343, 9.981], [6.914, 5.745, 0.495], [7.357, 8.626, 9.83], [9.443, 0.732, 2.374], [2.209, 9.687, 7.582], [5.341, 8.676, 1.467], [8.9, 4.713, 3.431], [3.514, 4.101, 4.298], [4.933, 10.741, 10.072], [9.855, 7.653, 1.879], [10.325, 3.938, 8.528], [0.574, 2.765, 4.305], [5.164, 3.195, 10.566], [2.834, 1.2, 1.868]], "O": [[2.091, 3.372, 5.674], [6.205, 6.903, 1.989], [6.116, 1.536, 9.724], [3.876, 9.94, 0.784], [8.053, 10.609, 6.866], [10.643, 8.874, 8.246], [9.988, 9.632, 2.533], [2.277, 5.919, 5.039], [4.608, 0.707, 2.952], [5.343, 3.098, 1.692], [7.311, 5.353, 4.747], [10.543, 5.748, 1.879], [0.914, 5.304, 7.593], [9.868, 5.968, 9.117], [6.183, 10.077, 8.605], [2.357, 4.963, 2.581], [9.03, 2.281, 9.112], [7.892, 0.522, 3.729], [10.284, 2.217, 5.77], [3.684, 3.144, 9.023], [7.826, 3.005, 4.323], [2.356, 8.356, 9.662], [9.892, 0.974, 0.431], [9.458, 6.807, 6.533], [6.446, 5.058, 7.5], [4.267, 4.637, 6.192], [1.871, 2.715, 0.63], [6.505, 9.944, 0.464], [2.174, 10.408, 5.677], [3.486, 6.035, 8.167], [0.004, 8.079, 4.972], [4.559, 5.984, 3.893], [0.938, 0.27, 8.646], [7.731, 1.759, 1.582], [8.617, 10.261, 9.528], [3.503, 7.498, 1.303], [2.495, 2.476, 3.364], [7.25, 6.544, 9.617], [5.342, 8.896, 3.44], [3.416, 0.139, 8.746], [0.321, 0.906, 3.437], [3.958, 1.484, 0.13], [5.643, 7.35, 5.936], [7.742, 8.171, 7.819], [8.126, 4.582, 1.587], [5.341, 10.703, 5.634], [8.335, 7.759, 0.588], [4.923, 5.254, 10.81], [1.54, 0.105, 0.329], [10.061, 3.007, 2.63], [2.366, 10.269, 2.84], [5.202, 3.019, 4.485], [7.19, 2.133, 6.814], [1.692, 7.665, 7.103], [7.084, 3.864, 10.336], [7.623, 8.635, 5.174], [1.222, 2.894, 8.417], [8.96, 4.306, 7.203], [10.423, 3.9, 10.606], [5.283, 8.055, 10.211], [3.116, 8.261, 4.616], [10.625, 4.739, 4.544], [1.758, 5.871, 10.442], [0.105, 8.522, 0.038], [4.041, 8.792, 7.217], [10.075, 10.446, 5.365], [8.628, 6.846, 3.272], [1.165, 7.998, 2.514]], "Zr": [[6.284, 1.95, 3.052], [6.15, 9.231, 6.684], [3.746, 6.721, 10.022], [8.744, 2.909, 0.294], [0.366, 6.243, 5.748], [0.718, 9.772, 4.114], [7.604, 0.982, 8.485], [9.294, 8.864, 6.36], [6.486, 3.895, 5.948], [6.635, 7.156, 4.084], [2.719, 4.131, 7.518], [8.605, 1.235, 5.478], [1.999, 9.019, 0.894]]}}, "structure_relaxed_by_dft": {"cubic_cell_side_angstrom": 10.833, "positions_angstrom": {"Hf": [[3.955, 10.026, 4.341], [8.123, 6.099, 7.995], [3.917, 6.747, 6.113], [0.87, 4.383, 1.001], [0.475, 7.092, 9.183], [2.042, 1.467, 9.646], [2.751, 6.688, 3.149], [10.315, 10.157, 10.2], [6.628, 5.69, 0.344], [7.537, 8.744, 9.805], [9.421, 1.002, 2.376], [2.295, 9.548, 7.625], [5.326, 8.531, 1.423], [8.983, 4.817, 3.18], [3.696, 3.958, 4.207], [4.875, 10.676, 9.985], [9.993, 7.846, 1.92], [10.244, 3.702, 8.113], [0.623, 2.991, 4.439], [4.937, 3.105, 10.549], [3.094, 1.307, 1.894]], "O": [[2.242, 3.279, 5.621], [6.474, 6.927, 1.929], [6.012, 1.502, 9.697], [3.911, 9.915, 0.824], [7.942, 10.593, 6.753], [9.853, 8.518, 8.787], [10.216, 9.907, 2.54], [2.24, 5.948, 5.115], [4.739, 0.587, 3.019], [4.854, 2.789, 1.775], [7.351, 5.318, 4.48], [10.43, 5.853, 1.693], [0.878, 5.076, 7.341], [9.927, 5.66, 8.935], [6.104, 10.008, 8.533], [2.156, 4.831, 2.659], [8.792, 2.382, 8.908], [7.923, 0.498, 3.741], [10.363, 2.558, 6.131], [3.631, 3.099, 8.98], [8.297, 2.963, 4.119], [2.508, 8.357, 9.658], [9.789, 1.055, 0.396], [9.348, 6.819, 6.531], [6.382, 5.262, 7.559], [4.331, 4.596, 6.118], [1.952, 2.686, 0.603], [6.394, 9.838, 0.34], [2.242, 10.262, 5.695], [3.359, 5.993, 8.056], [10.783, 8.218, 5.002], [4.482, 5.815, 3.761], [0.798, 10.704, 8.736], [7.678, 1.892, 1.565], [8.506, 10.537, 9.383], [3.487, 7.457, 1.367], [2.431, 2.393, 3.399], [7.816, 6.66, 9.97], [5.458, 8.845, 3.387], [3.35, 0.14, 8.643], [10.728, 1.158, 3.936], [3.827, 1.36, 10.8], [5.771, 7.275, 5.763], [7.526, 8.085, 7.81], [8.007, 4.615, 1.426], [5.201, 10.644, 5.694], [8.837, 8.78, 0.544], [4.655, 5.106, 0.056], [1.45, 0.074, 0.371], [10.329, 3.202, 2.334], [2.33, 10.402, 2.922], [5.49, 3.064, 4.46], [7.246, 2.151, 6.576], [1.146, 7.818, 7.376], [6.835, 3.85, 10.23], [7.742, 8.674, 5.192], [1.205, 2.709, 8.322], [8.667, 4.371, 6.987], [10.413, 3.721, 10.375], [5.459, 7.576, 10.315], [3.277, 8.109, 4.57], [10.598, 4.867, 4.492], [1.691, 5.785, 10.43], [0.368, 8.314, 0.118], [4.039, 8.534, 7.2], [10.244, 10.528, 5.838], [8.776, 6.979, 3.249], [1.181, 8.01, 2.628]], "Zr": [[6.357, 1.844, 3.111], [6.137, 9.167, 6.612], [3.602, 6.634, 9.952], [8.641, 2.967, 0.09], [0.335, 6.347, 5.788], [0.658, 9.956, 4.282], [7.402, 1.024, 8.307], [9.278, 8.879, 6.564], [6.752, 4.074, 5.999], [6.85, 7.255, 4.006], [2.699, 4.059, 7.465], [8.851, 1.289, 5.467], [2.058, 9.086, 1.028]]}}, "run_times": ["melt and quench on the learned potential PET-MAD-S 1.6 (with VASP's single points, to correct its pressure), 5 runs (102 atoms): 7,560 to 8,184 s each on 4 vCPUs (AMD EPYC).", "r²SCAN+rVV10 relaxation in VASP, 6 runs (99 to 102 atoms): 311 to 1,099 s each on 16 vCPUs (AMD EPYC, Intel Xeon).", "r²SCAN response to a field in VASP, 4 runs (102 atoms): 1,179 to 2,175 s each on 16 vCPUs (AMD EPYC, Intel Xeon).", "r²SCAN+rVV10 force constants in VASP, 4 runs (102 atoms): 566 to 886 s each on 16 vCPUs (AMD EPYC).", "r²SCAN+rVV10 elastic constants in VASP, 6 runs (99 to 102 atoms): 871 to 1,364 s each on 16 vCPUs (AMD EPYC, Intel Xeon).", "HSE06 levels in VASP, 4 runs (102 atoms): 227 to 380 s each on 16 vCPUs (AMD EPYC).", "r²SCAN optical spectrum in VASP, 4 runs (102 atoms): 579 to 1,205 s each on 16 vCPUs (AMD EPYC, Intel Xeon).", "melt and quench on the learned potential PET-MAD-S 1.6 (99 atoms): 6,242 s on 4 vCPUs (AMD EPYC)."]}